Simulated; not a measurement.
{"formula": "Mn3Ni9Ga3Al", "space_group": "Pm-3m", "property": "optical response and colour of a metal", "method": {"name": "r²SCAN", "program": "dft", "known_error": "In our tests on 21 metals, its reflectance near 633 nm missed the measured one by 4 percentage points in the median, but by 19 to 28 in copper, TiN and AuAl₂, and in an earlier test by 38 in VN."}, "notes": ["The spectrum is that of independent particles, without local fields or spin–orbit coupling. The free electrons' damping isn't calculated, but taken as 0.1 eV. The transitions between bands are smeared by 0.1 eV, and their lifetimes, which would smooth peaks and dips, are left out.", "A reflectance is a flat surface's at normal incidence, and the colour is that of its mirror reflection in daylight. They and ε are means over polarisations. The film is free-standing and has that mean ε, and the sunlight is AM1.5G. The sphere is far smaller than the wavelength, and a value for a range is a mean over photon energy.", "These are the figures of the magnetic order that is given, and can change much with that order. The plasma energy and colour can be far off if the moments are false.", "The lowest plasmon is taken as the first energy at which ε₁ rises through zero with an ε₂ under 2, or under 5 if that zero is sharp. The strongest peak of energy loss can lie far higher. Over 8 eV ε₁ often grazes zero, so the plasmon can be many eV wide, and another zero could have counted. Its energy hasn't been tested against measurement.", "The remaining notes are on the crystal's structure and ground state.", "r²SCAN can give a metal moments that are too large, or that the real one lacks, and can choose the wrong order."], "values": {"unscreened_plasma_energy_of_free_electrons_eV": 5.61, "lowest_plasmon_eV": 15.52, "interband_onset_eV": null, "reflectance_percent": {"450 nm": 48, "550 nm": 51, "633 nm": 49, "650 nm": 49}, "permittivity_at_633_nm": {"ε1": 0.45, "ε2": 16}, "interband_ε2": {"0.5 eV": 31, "0.75 eV": 18, "1 eV": 11, "1.25 eV": 8.6, "1.5 eV": 13, "2 eV": 16, "3 eV": 10, "5 eV": 7.3}, "colour_CIELAB": {"L*": 76, "a*": -2, "b*": 3, "C*": 3}, "sunlight_absorbed_by_an_opaque_piece_percent": 40, "daylight_through_a_10_nm_film_percent": 28, "absorption_of_a_small_sphere_in_water_um2_per_um3": {"400 to 700 nm": 19, "700 to 1350 nm": 8.2}, "mean_interband_ε2_from_800_to_2500_nm": 14}, "structure": {"cell": {"a": 5.733}, "sites": [["Mn", "3c", 0, 0.5, 0.5], ["Ni", "1a", 0, 0, 0], ["Ni", "8g", 0.2465, 0.2465, 0.2465], ["Ga", "3d", 0.5, 0, 0], ["Al", "1b", 0.5, 0.5, 0.5]], "relaxed_in": "r²SCAN", "starting_structure": "a calculated one, made by putting other elements into a structure from the Materials Project or the Crystallography Open Database and relaxing it with the learned potential PET-OMat"}, "ground_state": {"method": "r²SCAN", "program": "dft", "energy_above_hull_meV_per_atom": 30, "magnetic_order": "ferromagnetic"}, "notes_on_the_results": {"notes": ["The mean ε₁ first rises through zero at 1.87 eV, but with an ε₂ of 15 that is too damped to count as a plasmon. The lowest zero that is sharp, or has little loss, is the plasmon at 15.52 eV.", "Up to 8 eV, the mean ε₂ of the transitions between bands has local peaks of 16 at 2.1 eV and 12 at 3.8 eV. It is already over 1 at 0.3 eV, the lowest energy that is looked at, so no onset is given. A clear window, in which it stays under 1 just above the plasmon, is looked for only where the plasmon lies under 5 eV.", "Between 0.5 and 5 eV, a small sphere of it in water absorbs with its most prominent peak at 3.12 eV, where its cross-section for each volume is 32 μm² per μm³ and ε is −0.27 + 9.2i. By 5 eV that cross-section has risen further, to 68. The sphere's plasmon needs ε₁ near −3.5 and a small ε₂."]}, "run_times": {"this_property": ["r²SCAN single point with independent-particle optics (16 atoms, 500 k-points, 257 bands, k·p interpolation between the k-points, spin-polarised): 74 s on 16 vCPUs (AMD EPYC)."]}}